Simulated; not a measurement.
{"formula": "BaNi2Ga2", "space_group": "Fddd", "property": "electric field gradients and quadrupole couplings", "method": {"name": "r²SCAN", "program": "our DFT code", "known_error": "In our tests on 74 crystals, 83 quadrupole couplings of various elements lay typically 10% from the measured ones, and within 25% four times in five, though small ones can be far off."}, "notes": ["The gradients are for atoms at rest. Vzz is the tensor's principal value of largest size. A coupling is the size of eQVzz/h, for the isotope's tabulated quadrupole moment Q (Stone, IAEA, INDC(NDS)-0833, 2021).", "The gradient at Ni is less sure than the known error says. In our repeats of gradients over 0.3 × 10²¹ V/m² that passed our other checks, our DFT code's and VASP's sizes differed by over a quarter at 17 of 48 sites of Ni and 12 of 44 of Ir, against 4% of all others."], "caution": "Some of these results are doubtful; see the notes after them.", "structure": {"origin_choice": 2, "cell": {"a": 6.278, "b": 10.82, "c": 11.917}, "sites": [["Ba", "8a", 0.125, 0.125, 0.125], ["Ni", "16g", 0.125, 0.125, 0.5083], ["Ga", "16f", 0.125, 0.448, 0.125]], "relaxed_in": "r²SCAN", "starting_structure": "a calculated one from the Alexandria database"}, "values": {"sites": {"Ba": {"Vzz_1e21_V_per_m2": -10.3, "asymmetry": 0.92, "isotope": "137Ba", "quadrupole_coupling_size_MHz": 58.8, "highest_NQR_line_MHz": 33.3}, "Ni": {"Vzz_1e21_V_per_m2": 1.04, "asymmetry": 0.87, "isotope": "61Ni", "quadrupole_coupling_size_MHz": 4.06, "highest_NQR_line_MHz": 2.27}, "Ga": {"Vzz_1e21_V_per_m2": 9.5, "asymmetry": 0.29, "Vzz_axis": "at 70° to its shortest bond (to Ni)", "isotope": "69Ga", "quadrupole_coupling_size_MHz": 39.3, "highest_NQR_line_MHz": 19.9}}}, "ground_state": {"method": "r²SCAN", "program": "our DFT code", "energy_above_hull_meV_per_atom": 52, "magnetic_order": "none"}, "notes_on_the_results": {"notes": ["By Löwdin's projections, Ga's p orbital along the axis of Vzz holds 0.69 electrons, and the two across it 0.82 each on average. These counts move charge from anions to cations, so they compare only between sites with like neighbours, and to about 0.03 electron. In our tests an imbalance of under 0.2 electron followed the gradient poorly.", "At Ba and Ni, a coarser mesh of k-points may change the gradient by up to a quarter, or by 0.04 × 10²¹ V/m² where it is small.", "Where the asymmetry is near 1, Vzz's sign and axis say little.", "The remaining notes are on the crystal's structure and ground state.", "Another structure of this formula, one built by analogy with a form of BaPt₂Ga₂, in space group P2_1/c, lies 27 meV per atom below the crystal."]}, "run_times": {"this_property": ["Our DFT code, r²SCAN single point with electric field gradients, 2 runs (10 atoms): 26 s (10×10×10 k-mesh) and 37 s (2,000 k-points) on 16 vCPUs (Intel Xeon).", "Our DFT code, r²SCAN single point (10 atoms, 432 k-points): 44 s on 4 vCPUs (Intel Xeon).", "Together these used 20 vCPU-minutes."]}}